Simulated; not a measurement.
{"material": "amorphous SiO₂/largely crystalline HfO₂ with an oxide layer of 75% Eu and 25% La", "family": "dipole layers between amorphous silica and largely crystalline hafnia", "design": {"dopant": "Eu", "codopant": "La", "share": 25}, "added_cations_1e14_per_cm2": {"Eu": 5.44, "La": 1.81}, "method": "Learned potentials made this structure. NEP89 quenched the two films, and PET-MAD relaxed them, and then, with every mass set to 25 u, melted the middle of the stack at 5000 K, held it at 3200 K for 4.5 ps, cooled it to 1400 K in 9 ps and then to 100 K, and relaxed it. r²SCAN in VASP at 420 eV (PAW, Γ point, dipole correction) then relaxed it for up to 12 steps, towards 0.12 eV/Å. Atoms tagged 0 stayed where the potentials put them, and those tagged 2 moved as one body. A threshold shift is the vacuum step of a blank, which is the same stack with a layer of HfO₂, less this stack's. The learned potential is poor for open 4f shells, so it melted Y in place of Eu, and only the DFT relaxation tells the two apart. There Eu is trivalent, with its 4f electrons held in the core, so their levels are left out of the gap. Our DFT code has no PAW file of Eu, Gd or Yb with 4f in the core, so VASP calculated these cells. The undoped ones are our DFT code's.", "check_against_measurements": "This method missed its check: for six elements, differences between mean shifts were 0.32 V off, where 0.25 was allowed and predicting no change gives 0.44. That supports a large change's direction, and not its size. The other quantities are unchecked. No measured shift was compared for Eu.", "limits": "There is no silicon channel, gate metal or fixed charge, and the layer was put at the interface by hand. The potentials have no explicit long-range electrostatics. PET-MAD's energies favour large dipoles more than r²SCAN's do, so it probably exaggerates differences between layers. The slab's free faces can set its gap. The melt's height is fixed by an assumed volume for each oxide, which the added thickness mostly repeats.", "note": "This is one small glass. Its step scatters from glass to glass by 0.6 to 1.2 V, depending on the layer, so only the mean of many is a prediction. A state's shares are of its weight inside VASP's PAW spheres, and another division would give other shares.", "zero_of_the_shifts": "The blank only adds HfO₂ to HfO₂, which should shift nothing, yet its vacuum step lies 0.26 ± 0.05 V from that of the stack with no layer, for an unknown cause. So the zero of these shifts is unsure by about that much, and those from the blank were mostly more negative than the measured ones.", "threshold_shift_of_all_cells_V": {"mean": -0.453, "standard_error": 0.068, "cells": 128, "mean_from_the_stack_with_no_layer": -0.188}, "r2SCAN": {"vacuum_step_hafnia_less_silica_eV": -0.162, "slab_gap_eV": 3.887, "highest_filled_state_shares": {"O": 0.92, "Si": 0.0, "Hf": 0.07, "Eu": 0.01, "La": 0.0}, "lowest_empty_state_shares": {"O": 0.29, "Si": 0.06, "Hf": 0.21, "Eu": 0.39, "La": 0.05}, "threshold_shift_V": -0.929, "largest_force_left_eV_per_angstrom": 0.172, "dopants": {"Eu": {"effective_coordination_number": 5.17, "oxygen_bond_angstrom": 2.284, "share_of_its_oxygens_on_Si": 0.25, "share_of_its_oxygens_on_Hf": 0.75}, "La": {"effective_coordination_number": 5.48, "oxygen_bond_angstrom": 2.457, "share_of_its_oxygens_on_Si": 0.33, "share_of_its_oxygens_on_Hf": 0.67}}, "Si_O_Si_bridges": 44, "oxygens_on_one_Si": 8, "O_O_bonds": 0}, "structure_from_the_learned_potentials": {"cell_angstrom": [10.5, 10.5, 30.0], "elements": "O O O Si O O Si Si O O O O O O Si O O Si Si O O O Si O O Si Si Si Si O O O Si Si O O O O O O O O O Si O Si O O O O O O Si Si Si O Si O Si O Si O O Si O Si Si O O O O O O O Hf Hf O O O Hf O O O Hf O Hf Hf O O O O Hf O Hf O O Hf O Hf O Hf O O Hf O Hf O O O O O O Hf O O O O Hf Hf Hf O O O O O Hf O Hf O O O Hf Hf Hf O O Hf O Hf O O O O O Eu Eu Eu O Eu O O Eu O O O O Eu O La O O La O O", "tags": "01010100010011000111100111110000001010000111001100110011100000001111001121211112211112222111111121111222212212222111221122211112121121122122112111111111111111111111", "positions_angstrom": [[1.491, 1.993, 9.074], [2.371, 4.064, 10.583], [9.067, 2.102, 5.568], [3.595, 6.604, 16.819], [9.126, 8.83, 7.726], [2.579, 5.358, 12.925], [10.117, 4.784, 8.45], [3.852, 3.66, 6.737], [1.049, 8.034, 7.792], [5.841, 8.439, 9.605], [8.272, 7.332, 5.725], [5.706, 0.946, 8.295], [7.252, 2.104, 10.134], [0.303, 10.15, 9.245], [5.2, 6.271, 7.352], [8.322, 10.027, 5.53], [3.523, 3.583, 8.297], [0.591, 1.024, 9.991], [2.107, 4.052, 12.199], [2.787, 2.649, 12.751], [7.893, 7.938, 11.376], [2.605, 4.09, 5.825], [10.39, 8.672, 8.728], [1.388, 0.75, 11.414], [9.696, 6.222, 12.145], [8.392, 2.241, 11.289], [6.745, 8.924, 10.833], [9.81, 4.702, 11.597], [1.323, 4.971, 6.199], [8.034, 4.657, 5.922], [4.728, 7.453, 6.346], [4.507, 6.543, 8.799], [7.152, 0.854, 9.046], [3.943, 8.838, 6.642], [3.577, 8.326, 10.862], [4.949, 4.838, 6.647], [10.13, 4.763, 10.024], [9.481, 3.463, 7.746], [6.614, 1.457, 5.849], [8.233, 0.871, 7.827], [0.058, 4.29, 5.46], [7.496, 10.174, 10.119], [3.6, 8.329, 13.625], [4.288, 8.037, 9.412], [1.112, 4.947, 7.827], [1.286, 8.006, 6.18], [9.744, 1.718, 10.539], [3.618, 1.8, 10.429], [4.82, 10.1, 6.215], [6.773, 6.34, 7.613], [8.46, 3.808, 11.746], [10.138, 7.76, 10.029], [9.26, 3.594, 6.129], [5.319, 1.043, 6.705], [2.785, 2.903, 9.537], [3.338, 5.465, 15.692], [2.9, 1.317, 11.822], [9.29, 6.03, 7.81], [9.034, 8.709, 6.101], [0.013, 8.662, 5.452], [8.076, 6.075, 6.729], [2.578, 8.879, 5.791], [1.52, 6.485, 5.702], [8.101, 0.973, 6.204], [5.753, 9.154, 12.102], [4.12, 9.024, 12.278], [9.49, 7.713, 11.514], [2.596, 7.822, 16.363], [3.565, 8.89, 8.221], [4.25, 2.17, 6.309], [3.692, 0.1, 12.474], [8.385, 1.409, 12.719], [6.94, 5.35, 23.842], [9.826, 3.391, 19.818], [4.228, 5.587, 23.942], [4.198, 5.204, 20.079], [5.688, 1.8, 18.371], [0.184, 8.46, 18.548], [7.459, 4.165, 20.556], [4.345, 1.684, 23.981], [8.252, 0.235, 23.984], [5.262, 7.084, 19.9], [5.039, 3.453, 20.768], [9.339, 8.603, 20.219], [9.682, 2.67, 15.733], [7.01, 7.277, 23.155], [1.446, 3.543, 22.372], [5.307, 7.3, 24.375], [0.026, 3.467, 23.961], [8.312, 5.056, 17.919], [5.2, 9.475, 18.303], [1.434, 10.221, 18.794], [10.183, 8.814, 12.474], [10.024, 0.178, 13.231], [8.314, 1.346, 21.613], [0.367, 5.503, 18.621], [9.603, 9.057, 23.777], [2.787, 8.734, 19.101], [4.46, 1.8, 19.923], [6.359, 0.344, 16.078], [9.437, 1.425, 19.887], [8.069, 8.035, 24.548], [8.355, 6.16, 22.011], [9.218, 5.086, 23.535], [5.736, 1.933, 22.548], [4.541, 8.918, 20.22], [2.759, 2.093, 22.9], [4.939, 5.374, 22.127], [2.713, 0.78, 20.111], [2.374, 4.999, 23.379], [3.023, 10.476, 24.141], [8.528, 8.99, 22.066], [6.43, 3.855, 22.393], [3.509, 3.126, 18.646], [2.714, 6.66, 20.907], [9.142, 10.258, 14.888], [10.302, 6.746, 24.021], [4.218, 8.913, 23.611], [7.059, 3.502, 18.267], [6.902, 10.497, 18.02], [4.676, 3.634, 24.456], [5.536, 10.494, 24.101], [8.063, 3.274, 23.44], [8.29, 10.15, 19.518], [0.192, 7.145, 20.804], [9.152, 5.312, 20.21], [2.396, 4.128, 20.725], [9.43, 1.778, 23.318], [0.535, 1.519, 18.401], [0.251, 0.329, 23.929], [5.546, 4.857, 18.432], [0.979, 1.585, 16.069], [6.872, 0.094, 22.476], [1.577, 7.039, 19.28], [0.252, 10.238, 20.452], [2.922, 7.327, 23.837], [1.732, 0.197, 22.408], [8.261, 7.09, 19.603], [1.338, 6.804, 22.63], [5.843, 8.748, 22.208], [0.39, 1.829, 21.801], [10.49, 4.968, 21.921], [0.88, 8.773, 22.744], [3.328, 9.382, 21.847], [2.071, 6.791, 14.392], [9.816, 8.651, 16.411], [7.807, 1.752, 15.227], [6.666, 3.3, 16.281], [10.092, 4.784, 16.542], [5.634, 0.171, 20.591], [3.115, 5.987, 18.294], [1.397, 3.492, 18.901], [8.218, 1.76, 18.214], [5.059, 7.248, 16.683], [0.473, 3.916, 12.391], [0.993, 0.984, 14.154], [6.659, 6.884, 18.126], [0.021, 6.679, 15.516], [4.149, 3.28, 16.514], [3.076, 1.218, 16.211], [7.825, 8.728, 17.277], [4.225, 9.661, 16.009], [1.48, 3.518, 16.664], [0.916, 10.152, 16.767]]}, "structure_after_r2SCAN": {"cell_angstrom": [10.5, 10.5, 30.0], "elements": "O O O Si O O Si Si O O O O O O Si O O Si Si O O O Si O O Si Si Si Si O O O Si Si O O O O O O O O O Si O Si O O O O O O Si Si Si O Si O Si O Si O O Si O Si Si O O O O O O O Hf Hf O O O Hf O O O Hf O Hf Hf O O O O Hf O Hf O O Hf O Hf O Hf O O Hf O Hf O O O O O O Hf O O O O Hf Hf Hf O O O O O Hf O Hf O O O Hf Hf Hf O O Hf O Hf O O O O O Eu Eu Eu O Eu O O Eu O O O O Eu O La O O La O O", "tags": "01010100010011000111100111110000001010000111001100110011100000001111001121211112211112222111111121111222212212222111221122211112121121122122112111111111111111111111", "positions_angstrom": [[1.491, 1.993, 9.074], [2.341, 4.046, 10.532], [9.067, 2.102, 5.568], [3.467, 6.515, 16.636], [9.126, 8.83, 7.726], [2.729, 5.37, 12.764], [10.117, 4.784, 8.45], [3.852, 3.66, 6.737], [1.049, 8.034, 7.792], [5.854, 8.429, 9.595], [8.272, 7.332, 5.725], [5.706, 0.946, 8.295], [7.292, 2.138, 10.075], [0.286, 10.152, 9.223], [5.2, 6.271, 7.352], [8.322, 10.027, 5.53], [3.523, 3.583, 8.297], [0.615, 1.006, 9.983], [2.16, 4.053, 12.15], [2.817, 2.646, 12.706], [7.928, 7.951, 11.364], [2.605, 4.09, 5.825], [10.39, 8.672, 8.728], [1.465, 0.687, 11.346], [9.72, 6.219, 12.124], [8.4, 2.245, 11.261], [6.759, 8.91, 10.83], [9.84, 4.697, 11.598], [1.323, 4.971, 6.199], [8.034, 4.657, 5.922], [4.728, 7.453, 6.346], [4.507, 6.543, 8.799], [7.152, 0.854, 9.046], [3.943, 8.838, 6.642], [3.585, 8.346, 10.854], [4.949, 4.838, 6.647], [10.135, 4.746, 10.018], [9.481, 3.463, 7.746], [6.614, 1.457, 5.849], [8.233, 0.871, 7.827], [0.058, 4.29, 5.46], [7.482, 10.182, 10.12], [3.568, 8.361, 13.599], [4.294, 8.039, 9.416], [1.112, 4.947, 7.827], [1.286, 8.006, 6.18], [9.784, 1.694, 10.58], [3.656, 1.803, 10.398], [4.82, 10.1, 6.215], [6.773, 6.34, 7.613], [8.498, 3.8, 11.748], [10.147, 7.741, 10.008], [9.26, 3.594, 6.129], [5.319, 1.043, 6.705], [2.792, 2.885, 9.522], [3.27, 5.398, 15.486], [2.937, 1.305, 11.794], [9.29, 6.03, 7.81], [9.034, 8.709, 6.101], [0.013, 8.662, 5.452], [8.076, 6.075, 6.729], [2.578, 8.879, 5.791], [1.52, 6.485, 5.702], [8.101, 0.973, 6.204], [5.774, 9.11, 12.101], [4.141, 9.034, 12.271], [9.52, 7.708, 11.503], [2.362, 7.672, 16.278], [3.565, 8.89, 8.221], [4.25, 2.17, 6.309], [3.782, 0.126, 12.433], [8.31, 1.368, 12.635], [6.926, 5.335, 23.584], [9.736, 3.374, 19.538], [4.213, 5.572, 23.684], [4.189, 5.207, 19.881], [5.687, 1.759, 18.215], [0.186, 8.484, 18.354], [7.428, 4.168, 20.307], [4.33, 1.67, 23.724], [8.237, 0.221, 23.726], [5.23, 7.046, 19.69], [5.055, 3.442, 20.491], [9.328, 8.598, 19.987], [9.689, 2.569, 15.444], [6.995, 7.263, 22.898], [1.431, 3.528, 22.115], [5.292, 7.285, 24.117], [0.011, 3.453, 23.704], [8.229, 5.02, 17.747], [5.238, 9.388, 18.14], [1.42, 10.21, 18.614], [10.254, 8.799, 12.433], [10.003, 0.178, 13.115], [8.29, 1.33, 21.359], [0.296, 5.539, 18.402], [9.588, 9.043, 23.519], [2.79, 8.731, 18.859], [4.413, 1.779, 19.736], [6.215, 0.285, 15.912], [9.407, 1.412, 19.635], [8.054, 8.021, 24.291], [8.34, 6.145, 21.753], [9.204, 5.072, 23.278], [5.721, 1.919, 22.291], [4.525, 8.878, 20.018], [2.744, 2.079, 22.642], [4.924, 5.359, 21.869], [2.649, 0.76, 19.948], [2.359, 4.985, 23.121], [3.008, 10.462, 23.883], [8.513, 8.976, 21.809], [6.415, 3.841, 22.136], [3.46, 2.931, 18.388], [2.685, 6.659, 20.667], [9.144, 10.238, 14.742], [10.287, 6.732, 23.764], [4.203, 8.899, 23.354], [6.99, 3.481, 18.157], [6.873, 10.479, 17.82], [4.661, 3.62, 24.198], [5.521, 10.48, 23.844], [8.049, 3.259, 23.182], [8.282, 10.145, 19.278], [0.172, 7.142, 20.562], [9.134, 5.326, 19.958], [2.44, 4.104, 20.499], [9.415, 1.764, 23.061], [0.49, 1.471, 18.15], [0.236, 0.315, 23.671], [5.457, 4.81, 18.193], [0.996, 1.547, 15.879], [6.857, 0.079, 22.218], [1.548, 7.039, 19.039], [0.214, 10.235, 20.241], [2.907, 7.313, 23.58], [1.717, 0.183, 22.15], [8.268, 7.095, 19.346], [1.323, 6.79, 22.372], [5.828, 8.734, 21.951], [0.361, 1.842, 21.536], [10.478, 4.942, 21.652], [0.865, 8.759, 22.487], [3.301, 9.36, 21.607], [1.933, 6.78, 14.193], [9.839, 8.588, 16.199], [7.715, 1.724, 15.067], [6.625, 3.322, 16.114], [9.965, 4.702, 16.288], [5.584, 0.145, 20.372], [3.045, 5.876, 18.115], [1.366, 3.505, 18.661], [8.177, 1.744, 17.934], [4.882, 7.254, 16.476], [0.525, 3.952, 12.399], [1.009, 0.927, 13.961], [6.606, 6.894, 17.865], [-0.123, 6.588, 15.217], [4.168, 3.258, 16.298], [3.066, 1.245, 15.923], [7.813, 8.748, 17.034], [4.078, 9.611, 15.946], [1.434, 3.484, 16.409], [1.055, 10.106, 16.562]]}, "run_times": ["melt and quench of 2 cells with the learned potential PET-MAD, 64 runs (164 atoms): 1,841 to 7,386 s each on 4 vCPUs (AMD EPYC, Intel Xeon).", "r²SCAN relaxation in VASP, 128 runs (164 atoms): 1,684 to 7,032 s each on 16 vCPUs (AMD EPYC, Intel Xeon).", "HSE06 single point in VASP, 4 runs (164 atoms): 1,469 to 5,395 s each on 16 vCPUs (AMD EPYC, Intel Xeon)."]}